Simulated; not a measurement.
{"formula": "Ca2MnO3", "space_group": "Immm", "property": "lattice thermal conductivity", "of": {"temperature_K": 600}, "method": {"name": "the phonons' Boltzmann equation with three-phonon, four-phonon and isotope scattering but none by spins, and wave-like tunnelling between branches, on forces from r²SCAN+U", "program": "The DFT code, phono3py 4.13 and FourPhonon 1.3, with our own scripts for the force constants", "known_error": "In our tests near 300 K, some in PBEsol, crystals that were too anharmonic for this method or had imaginary modes came out at 0.3 to 4 times the measured value."}, "notes": ["The crystal is taken as perfectly ordered, and any mixing of its elements on one kind of site, as in a solid solution, would usually lower the conductivity, and greatly if their masses differ widely.", "An element's sites are numbered in the order in which the structure lists them.", "Wavevectors q are in the reciprocal axes of the conventional cell.", "The remaining notes are on the crystal's structure and ground state.", "In our tests on oxides of divalent Mn or Ni, the gap in r²SCAN with a U was mostly too narrow, by up to 1.8 eV.", "r²SCAN+U can choose the wrong magnetic order, or give one to a crystal that really has none."], "caution": "Some of these results are doubtful; see the notes after them.", "structure": {"cell": {"a": 3.298, "b": 4.71, "c": 9.873}, "sites": [["Ca", "4i", 0, 0, 0.3349], ["Mn", "2a", 0, 0, 0], ["O", "2d", 0.5, 0, 0.5], ["O", "4j", 0.5, 0, 0.1582]], "relaxed_in": "r²SCAN+U (U = 1.7 eV on Mn)", "starting_structure": "a calculated one from the Alexandria database"}, "values": {"conductivity_W_per_m_K": null}, "ground_state": {"method": "r²SCAN+U", "program": "dft", "energy_above_hull_meV_per_atom": 21, "magnetic_order": "antiferromagnetic"}, "notes_on_the_results": {"notes": ["The conductivity isn't settled, since at 600 K the calculated widths of its phonons are on average 19.2% of their frequencies, counting none as over 100%, and we trust this perturbation theory only up to 8%. Without four-phonon scattering, whose calculated rates are unsure once they are so high, the mean width would be 8.7%. The fitted force constants give no imaginary phonon.", "The solution itself came to 2.12 W/(m K), as a mean over directions. That and the figures below may be far off, and count as no values. In our tests, crystals that were too anharmonic mostly came out at 0.4 to 0.9 times their measured conductivities, but CuI at 4 times. The force constants were fitted to the forces in 76 randomly displaced supercells, with Born charges found by perturbation theory with PBEsol+U, on the crystal as relaxed in that, with a U of 3.9 eV on Mn.", "By direction, the solution came to 2.33 W/(m K) along a, 2.32 along b and 1.69 along c.", "The forces are those of the antiferromagnetic state that was calculated, at 0 K. Its spins then have less symmetry than the crystal, so the fit averages the force constants over their domains, and misses the harmonic forces by 0.7%. Heat that the spins carry is left out, and so is their scattering of phonons. That scattering would lower the lattice's part, above all where the spins are disordered. In our test at 300 K, MnF₂, MnO and MnTe, and NiO and Fe₂O₃ with a U, came out at 0.7 to 1.4 times their measured conductivities, but Cr₂O₃ at 3.4 times.", "The heat capacity is 3.10 MJ/(m³ K). In displacements as large as classical thermal motion's, the cubic forces are 22% of the harmonic ones. The strongest bonds set that figure, which says little of a loosely held atom. Over all the modes, most of which carry little heat, the phonons' widths are on average 19.2% of their frequencies, and would be 8.7% without four-phonon scattering. Four-phonon collisions make 34% of the scattering of those that carry the heat.", "Half of the heat is carried by phonons below 101 cm⁻¹, and nine tenths below 351, in a spectrum that reaches 560. Half is carried by free paths of over 2.7 nm, in modes that hold 1.0% of the heat capacity. Half is carried by phonons that are faster than 3.8 km/s, and half by those that live longer than 0.80 ps. These medians follow whichever modes still carry the heat, so more scattering can raise them.", "By frequency, in steps of 50 cm⁻¹ from zero, the shares of the heat are 30, 20, 5, 7, 12, 7, 9, 2, 3 and 3%, with 2% above 500. By branch, counted from the lowest at each wavevector, the first 6 carry 13, 31, 10, 2, 4 and 5%, and the other 12 together 34%.", "These are the 8 modes with the largest shares of the heat on this mesh of 2,210 wavevectors, each with its number of equivalent wavevectors, its frequency, speed and lifetime, and their joint share: branch 2 at q = (0, 1/13, 0), ×2, 24 cm⁻¹, 4.4 km/s, 57 ps, 5.7%; branch 1 at q = (0, 1/13, 0), ×2, 24 cm⁻¹, 4.3 km/s, 49 ps, 4.8%; branch 2 at q = (1/17, 0, 1/5), ×4, 40 cm⁻¹, 4.3 km/s, 20 ps, 4.0%; branch 2 at q = (1/17, 1/13, 1/5), ×8, 47 cm⁻¹, 4.3 km/s, 6.9 ps, 2.5%; branch 2 at q = (1/17, 0, 0), ×2, 27 cm⁻¹, 4.4 km/s, 21 ps, 2.4%; branch 3 at q = (1/17, 0, 0), ×2, 46 cm⁻¹, 7.6 km/s, 6.7 ps, 2.3%; branch 2 at q = (0, 0, 1/5), ×2, 29 cm⁻¹, 4.3 km/s, 17 ps, 2.2%; branch 3 at q = (1/17, 1/13, 0), ×4, 61 cm⁻¹, 7.4 km/s, 3.6 ps, 2.0%. The modes nearest Γ also stand for the longer waves that the mesh misses, so their shares, and those of the lowest frequencies, depend on the mesh. The four-phonon rates are sampled at random, so the lifetime and share of a mode that is scattered mostly that way can be far off.", "It would be 56% higher without four-phonon scattering, the same with one isotope of each element, and the same by relaxation times, which treat every collision as resisting the flow. Tunnelling between modes gives 30% of it, or 0.64 W/(m K), which is left out of the shares of the heat above. Our own correction for the longest sound waves, which phono3py's mesh samples poorly, gives 8% of the conductivity. In grains of 100 nm, whose walls scatter every phonon, it is 1.84 W/(m K), or 87% as much. That includes 0.64 W/(m K) of tunnelling, which was calculated again with the walls' scattering added to the modes' widths. Of the heat in those grains, tunnelling aside, half is carried below 185 cm⁻¹ and nine tenths below 388, and the lowest three branches carry 45%. With tunnelling, the conductivity within such a grain is 2.12 W/(m K) along a, 1.85 along b and 1.54 along c. Tunnelling isn't calculated again for the mean values without four-phonon scattering and with one isotope of each element, but is held at 0.64 W/(m K).", "By the fitted force constants, the lowest optical mode at Γ is 93 cm⁻¹, moving the atoms mostly along b, with 51% of its kinetic energy on Mn and 46% on O (41% on O1); and the lowest mode of the waves that double the cell, at q = (1/2, 0, 1/2), is 85 cm⁻¹, moving the atoms mostly along b, with 80% of its kinetic energy on Mn and 20% on O (20% on O1). A mode can be low because its atoms are heavy, so these shares needn't show which atom is held most loosely.", "At 600 K its phonons are strongly damped. Heat then also shifts their frequencies, which is left out, and can change the value by a third or more.", "A separate calculation of its harmonic spectrum, by frozen waves, found no imaginary mode at its own wavevectors."]}, "run_times": {"this_property": ["Drawing of randomly displaced supercells: 1 s on 4 vCPUs (AMD EPYC).", "r²SCAN+U single point, 76 runs (spin-polarised): from 12 s (36 atoms, 12 k-points) to 58 s (60 atoms, 12 k-points) on 16 vCPUs, summing to 29 min.", "r²SCAN+U single point, 4 runs (36 atoms, 6 k-points, spin-polarised): 11 to 12 s each on 4 vCPUs (AMD EPYC), summing to 45 s.", "PBEsol+U single point, 2 runs (12 atoms, spin-polarised): 5 s (63 k-points) and 11 s (256 k-points) on 4 vCPUs (AMD EPYC).", "PBEsol+U relaxation (12 atoms, 63 k-points, spin-polarised, 5 steps): 9 s on 16 vCPUs (AMD EPYC).", "PBEsol+U single point with band energies, 3 runs (12 atoms, 256 k-points, spin-polarised): from 9 s (bands at 36 k-points) to 17 s (bands at 136 k-points) on 16 vCPUs (Intel Xeon), summing to 36 s.", "PBEsol+U DFPT permittivity and Born charges with their ground state (12 atoms, 63 k-points, further k-points of its own for the field's response, spin-polarised): 23 s on 16 vCPUs (Intel Xeon).", "phono3py and FourPhonon, phonon Boltzmann transport with three-phonon scattering and randomly sampled four-phonon processes, after a fit of force constants to given forces (6 atoms, 2,210 three-phonon q-points): 9.1 min on 16 vCPUs (Intel Xeon).", "Together these used 10 vCPU-hours."]}}